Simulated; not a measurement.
{"formula": "Li3GdP2", "space_group": "P-3m1", "property": "lattice thermal conductivity", "of": {"temperature_K": 600}, "method": {"name": "the phonons' Boltzmann equation with three-phonon, four-phonon and isotope scattering but none by spins, and wave-like tunnelling between branches, on forces from r²SCAN", "program": "The DFT code, phono3py 4.13 and FourPhonon 1.3, with our own scripts for the force constants", "known_error": "In our test of r²SCAN near 300 K on 7 crystals with such strongly damped phonons, it was typically a factor of 1.4 from the measured value, and mostly too low. None of those was a metal or a magnet, or held hydrogen."}, "notes": ["The crystal is taken as perfectly ordered, and any mixing of its elements on one kind of site, as in a solid solution, would usually lower the conductivity, and greatly if their masses differ widely.", "The conductivity is a mean over directions, for the perfect lattice as it is at 0 K, whether or not that survives to this temperature.", "The force constants were fitted to the forces in 62 randomly displaced supercells, with Born charges found by perturbation theory with PBEsol, on the crystal as relaxed in that.", "The forces are those of the antiferromagnetic state that was calculated, at 0 K. Heat that the spins carry is left out, and so is their scattering of phonons. That scattering would lower the lattice's part, above all where the spins are disordered. In our test at 300 K, MnF₂, MnO and MnTe, and NiO and Fe₂O₃ with a U, came out at 0.7 to 1.4 times their measured conductivities, but Cr₂O₃ at 3.4 times.", "The strongest bonds set the cubic forces' share, which says little of a loosely held atom.", "The carriers' medians are weighted by the heat that each mode carries, and that of the free path needn't be the product of the other two. These medians follow whichever modes still carry the heat, so more scattering can raise them.", "Branches are counted from the lowest at each wavevector.", "The phonons' mesh has 2,025 wavevectors, and a listed mode's share of the heat is that of all its equivalent wavevectors together. The modes nearest Γ also stand for the longer waves that the mesh misses, so their shares, and those of the lowest frequencies, depend on the mesh.", "Tunnelling between branches is in the conductivity, and is left out of the shares of the heat and of the medians.", "An element's sites are numbered in the order in which the structure lists them.", "The heat capacity and the diffusivity too are the vibrations' alone.", "Wavevectors q are in the reciprocal axes of the conventional cell.", "The remaining notes are on the crystal's structure and ground state.", "r²SCAN can choose the wrong magnetic order, or give one to a crystal that really has none."], "caution": "Some of these results are doubtful; see the notes after them.", "values": {"conductivity_W_per_m_K": 2.1, "conductivity_by_axis_W_per_m_K": {"a": 2.2, "b": 2.2, "c": 1.8}, "isotopically_pure_conductivity_W_per_m_K": 2.1, "conductivity_in_100_nm_grains_W_per_m_K": 1.7, "conductivity_by_axis_within_one_100_nm_grain_W_per_m_K": {"a": 1.9, "b": 1.9, "c": 1.3}, "frequency_below_which_heat_is_carried_in_100_nm_grains_cm-1": {"50%": 66, "90%": 229}, "percent_of_heat_by_the_lowest_three_branches_in_100_nm_grains": 75, "lattice_thermal_diffusivity_mm2_per_s": 0.86, "isochoric_heat_capacity_MJ_per_m3_K": 2.42, "heat_carriers": {"median_free_path_nm": 17, "median_speed_km_per_s": 3.0, "median_lifetime_ps": 5.1, "percent_of_heat_capacity_that_carries_half_the_heat": 0.63}, "frequency_below_which_heat_is_carried_cm-1": {"50%": 56, "90%": 220}, "percent_of_heat_by_frequency_cm-1": {"0 to 50": 47, "50 to 100": 31, "100 to 150": 4, "150 to 200": 5, "200 to 250": 8, "250 to 300": 3, "over 300": 2}, "percent_of_heat_by_branch": {"1": 29, "2": 24, "3": 28, "4": 2, "5": 2, "6": 1, "7 to 18": 14}, "modes_that_carry_the_most_heat": [{"branch": 3, "at": "q = (0, 0, 1/9)", "equivalent_wavevectors": 2, "frequency_cm-1": 32, "speed_km_per_s": 5.7, "lifetime_ps": 38, "percent_of_heat": 5.3}, {"branch": 3, "at": "q = (1/15, 0, 0)", "equivalent_wavevectors": 6, "frequency_cm-1": 36, "speed_km_per_s": 5.6, "lifetime_ps": 12, "percent_of_heat": 5.1}, {"branch": 1, "at": "q = (1/15, 0, 0)", "equivalent_wavevectors": 6, "frequency_cm-1": 21, "speed_km_per_s": 3.6, "lifetime_ps": 21, "percent_of_heat": 3.6}, {"branch": 2, "at": "q = (0, 1/15, 1/9)", "equivalent_wavevectors": 6, "frequency_cm-1": 30, "speed_km_per_s": 3.6, "lifetime_ps": 23, "percent_of_heat": 3.5}, {"branch": 3, "at": "q = (1/15, 0, 1/9)", "equivalent_wavevectors": 6, "frequency_cm-1": 43, "speed_km_per_s": 5.0, "lifetime_ps": 11, "percent_of_heat": 3.1}, {"branch": 1, "at": "q = (1/15, 0, 1/9)", "equivalent_wavevectors": 6, "frequency_cm-1": 31, "speed_km_per_s": 3.8, "lifetime_ps": 15, "percent_of_heat": 2.5}, {"branch": 2, "at": "q = (1/15, 0, 0)", "equivalent_wavevectors": 6, "frequency_cm-1": 23, "speed_km_per_s": 3.8, "lifetime_ps": 12, "percent_of_heat": 2.2}, {"branch": 3, "at": "q = (0, 1/15, 1/9)", "equivalent_wavevectors": 6, "frequency_cm-1": 49, "speed_km_per_s": 5.1, "lifetime_ps": 7.0, "percent_of_heat": 2.1}], "heat_capacity_weighted_anharmonic_linewidth_percent_of_frequency": 6.3, "that_linewidth_without_four_phonon_scattering_percent": 3.9, "cubic_forces_at_classical_thermal_displacements_percent_of_harmonic": 26, "four_phonon_percent_of_heat_carrying_phonons_scattering": 14, "tunnelling_percent_of_conductivity": 18}, "structure": {"cell": {"a": 4.127, "c": 6.664}, "sites": [["Li", "1a", 0, 0, 0], ["Li", "2d", "1/3", "2/3", 0.1445], ["Gd", "1b", 0, 0, 0.5], ["P", "2d", "1/3", "2/3", 0.7541]], "relaxed_in": "r²SCAN", "starting_structure": "a calculated one, made by putting other elements into a structure from the Materials Project or the Crystallography Open Database and relaxing it with the learned potential PET-OMat"}, "ground_state": {"method": "r²SCAN", "program": "dft", "energy_above_hull_meV_per_atom": 0, "magnetic_order": "antiferromagnetic", "kind_of_order_is_decided_in_this_method": false}, "notes_on_the_results": {"notes": ["The conductivity would be 19% higher without four-phonon scattering, and unchanged in the relaxation-time approximation.", "Our own correction for the longest sound waves, which phono3py's mesh samples poorly, gives 11% of the conductivity.", "The grains' walls are taken to scatter every phonon. The conductivity in grains includes 0.37 W/(m K) of tunnelling, which was calculated again with the walls' scattering added to the modes' widths. The values by axis within one grain include tunnelling.", "Tunnelling isn't calculated again for the mean values without four-phonon scattering and with one isotope of each element, but is held at 0.38 W/(m K).", "By the fitted force constants, the lowest optical mode at Γ is 134 cm⁻¹, moving the atoms mostly perpendicular to c, with 44% of its kinetic energy on P, 34% on Gd and 22% on Li (12% on Li2); and the lowest mode of the waves that double the cell, at A, is 59 cm⁻¹, moving the atoms mostly perpendicular to c, with 90% of its kinetic energy on Gd. A mode can be low because its atoms are heavy, so these shares needn't show which atom is held most loosely.", "At 600 K its phonons are strongly damped. Heat then also shifts their frequencies, which is left out, and can change the value by a third or more.", "A separate calculation of its harmonic spectrum, by frozen waves, found no imaginary mode at its own wavevectors.", "The remaining notes are on the crystal's structure and ground state.", "The magnetic order is undecided, since the lowest states are too close to rank with confidence.", "The gap depends on the order: in r²SCAN and on the same k-points, another state, with a net moment of 7.0 μB per formula unit, has a gap that is 0.32 eV narrower.", "At its size, the gap in r²SCAN is typically 20 to 40% too narrow, by our tests, and can be under half the real one."]}, "run_times": {"this_property": ["Drawing of randomly displaced supercells: 1 s on 4 vCPUs (Intel Xeon).", "r²SCAN single point, 66 runs (spin-polarised): from 11 s (48 atoms, 2×2×2 k-mesh) to 83 s (60 atoms, 24 k-points) on 16 vCPUs (Intel Xeon), summing to 31 min.", "PBEsol single point, 3 runs (12 atoms, spin-polarised): from 7 s (72 k-points) to 16 s (288 k-points) on 4 vCPUs (Intel Xeon), summing to 38 s.", "PBEsol relaxation (12 atoms, 144 k-points, spin-polarised, 7 steps): 7 s on 16 vCPUs (Intel Xeon).", "PBEsol single point with band energies (12 atoms, 225 k-points, bands at 96 k-points, spin-polarised): 8 s on 16 vCPUs (Intel Xeon).", "PBEsol single point with band energies (12 atoms, 225 k-points, bands at 27 k-points, spin-polarised): 13 s on 4 vCPUs (Intel Xeon).", "PBEsol DFPT permittivity and Born charges with their ground state (12 atoms, 144 k-points, 768-point k-mesh for the density and further k-points of its own for the field's response, spin-polarised): 2.0 min on 16 vCPUs (Intel Xeon).", "phono3py and FourPhonon, phonon Boltzmann transport with three-phonon scattering and randomly sampled four-phonon processes, after a fit of force constants to given forces (6 atoms, 2,025 three-phonon q-points): 3.6 min on 16 vCPUs (AMD EPYC).", "Together these used 10 vCPU-hours."]}}